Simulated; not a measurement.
{"formula": "BiCu3S3", "space_group": "P2_12_12_1", "property": "relaxed structure and ground state", "method": {"name": "r²SCAN+rVV10", "program": "dft", "spin_orbit_shift_from": {"band gap": "r²SCAN+rVV10+SOC", "formation energy": "r²SCAN+rVV10+SOC"}, "in_general": "The crystal is relaxed with density functional theory in a plane-wave PAW code, using r²SCAN+rVV10, with spin. That is r²SCAN, a meta-GGA functional, with the nonlocal rVV10 term for dispersion forces. DFT starts from a learned potential's guess (PET-MAD or PET-OMat) where that lies near the starting structure, and from the starting structure too where the guess goes far. A few collinear magnetic orders are tried wherever a moment survives, and the relaxation keeps the starting symmetry unless such an order lowers it. All this is at 0 K, for perfectly ordered crystals, without zero-point energy, spin–orbit coupling or a Hubbard U.", "caveats": ["The edges weren't searched for, so the gap with spin–orbit coupling may be narrower."]}, "structure": {"cell": {"a": 6.608, "b": 7.493, "c": 10.51}, "sites": [["Bi", "4a", 0.125, 0.1805, 0.2596], ["Cu", "4a", 0.0259, 0.5509, 0.5435], ["Cu", "4a", 0.0574, 0.1868, 0.5993], ["Cu", "4a", 0.1239, 0.3662, 0.9162], ["S", "4a", 0.095, 0.8083, 0.4264], ["S", "4a", 0.1053, 0.821, 0.0657], ["S", "4a", 0.1207, 0.5518, 0.7477]], "relaxed_in": "r²SCAN+rVV10", "starting_structure": "a measured one from the Crystallography Open Database", "before_relaxation": {"space_group": "P2_12_12_1", "cell": {"a": 6.716, "b": 7.723, "c": 10.395}, "sites": [["Bi", "4a", 0.1286, 0.1972, 0.256], ["Cu", "4a", 0.0263, 0.5573, 0.5356], ["Cu", "4a", 0.0784, 0.1904, 0.6047], ["Cu", "4a", 0.1376, 0.3518, 0.9017], ["S", "4a", 0.0862, 0.8214, 0.4305], ["S", "4a", 0.0922, 0.8177, 0.0633], ["S", "4a", 0.1092, 0.5542, 0.7462]]}}, "values": {"volume_Å3_per_atom": 18.59, "density_g_per_cm3": 6.33, "formation_energy_eV_per_atom": -0.291, "cohesive_energy_eV_per_atom": 3.74, "band_gap_eV": 0.91, "least_direct_gap_eV": 1.12, "formation_energy_with_spin_orbit_eV_per_atom": -0.261, "band_gap_with_spin_orbit_eV": 0.57, "magnetic_order": "none"}, "measured": ["Measured at an unlisted temperature: a = 6.716 Å, b = 7.723 Å and c = 10.395 Å (Kocman and Nuffield, Acta Crystallographica B, 1973; COD 9007578). The relaxed volume is 3.5% smaller. In the measured cell, the relaxed fractional coordinates put every atom within 0.21 Å of its measured place."], "notes_on_the_results": {"notes": ["Relaxed BiCu₃S₃: space group P2_12_12_1, 28 atoms in the primitive cell, 18.59 Å³ per atom, 6.33 g/cm³", "Neighbours: Bi has 5 S (3 at 2.61 to 2.62 and 2 at 3.30 to 3.38 Å) and 1 Cu at 3.37 Å [3 more S at 3.68 to 3.76 Å]. Cu1 has 4 S (2 at 2.24, 1 at 2.33 and 1 at 3.05 Å) and 3 Cu (1 at 2.60, 1 at 2.74 and 1 at 2.80 Å) [CuS₄, with angles of 87 to 127°]. Cu2 has 4 S (3 at 2.24 to 2.27 and 1 at 3.18 Å) and 2 Cu at 2.69 and 2.80 Å [CuS₃ trigonal plane; 1 more S at 3.38 Å]. Cu3 has 3 S (1 at 2.24, 1 at 2.25 and 1 at 2.27 Å) and 3 Cu (1 at 2.60, 1 at 2.69 and 1 at 2.74 Å). S1 has 4 Cu (3 at 2.24 to 2.33 and 1 at 3.05 Å) and 2 Bi at 2.62 and 3.30 Å. S2 has 3 Cu (1 at 2.24, 1 at 2.26 and 1 at 2.27 Å) and 2 Bi at 2.61 and 3.38 Å. S3 has 4 Cu (2 at 2.24, 1 at 2.25 and 1 at 3.18 Å) and 1 Bi at 2.62 Å.", "DFT ends in this structure both from the starting structure and from a learned potential's guess.", "Formation energy: −0.291 eV per atom, from rhombohedral Bi (space group R-3m), fcc Cu (space group Fm-3m) and orthorhombic S₈ (space group Fddd).", "Magnetism: no moments survive from a start with parallel spins.", "Band gap (r²SCAN+rVV10): 0.91 eV, indirect, from a point near k = (0, 0.24, 0) to a point near k = (0.5, 0.15, 0.5). The least direct gap is 1.12 eV, at a point near k = (0, 0.26, 0). Here k is in the reciprocal axes of the conventional cell.", "Band gap in r²SCAN+rVV10, with spin–orbit coupling: 0.57 eV, against 0.91 eV without it. The edges weren't searched for, so the gap with it may be narrower. With it the least direct gap is 0.68 eV. The gaps alone don't show whether the coupling has inverted the bands.", "In r²SCAN+rVV10 the coupling raises the formation energy by 0.030 eV per atom, to −0.261."]}, "run_times": {"this_calculation": ["The learned potential PET-MAD, first guess at the structure, which DFT may not use (28 atoms): 15 s on 4 vCPUs (Intel Xeon).", "r²SCAN+rVV10 single point, 5 runs (28 atoms): from 50 s (24 k-points) to 3.8 min (90 k-points) on 4 vCPUs, summing to 8.8 min.", "r²SCAN+rVV10 relaxation (28 atoms, 36 k-points, 12 steps): 7 s on one H100 GPU.", "r²SCAN+rVV10 relaxation (28 atoms, 24 k-points, 6 steps): 1.7 min on 4 vCPUs (Intel Xeon 6975P-C).", "r²SCAN+rVV10 single point with band energies, 2 runs (28 atoms, 48 k-points): 37 s (bands at 80 k-points) and 38 s (bands at 44 k-points) on 16 vCPUs (AMD EPYC).", "r²SCAN+rVV10 single point with band energies (28 atoms, 48 k-points, bands at 20 k-points): 2.6 min on 4 vCPUs (Intel Xeon Platinum 8488C).", "r²SCAN+rVV10+SOC single point with band energies (28 atoms, 24 k-points, bands at 15 k-points): 5 s on one H100 GPU.", "Together these used 74 vCPU-minutes and 12 s of an H100."]}}